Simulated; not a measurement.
{"step": "CH3OH* → CH3* + OH*", "covered_by": "(EtCp)*, 3 in the cell, or 1.9 a nm²", "abbreviations": {"EtCp": "ethylcyclopentadienyl, C7H9"}, "face": "Ru(0001)", "about": "Part of a network of reactions for the thermal atomic layer deposition of Ru on itself. The slab was cut from the crystal at rev-vdW-DF2's lattice (a = 2.711, c = 4.276 Å), and is 6.4 Å thick, with its lowest 50% of atoms held. In rev-vdW-DF2's tests of this slab with Cl, CO and an adatom, a finer k-mesh than the energies' moved an energy of adsorption by up to 0.01 eV (0.5%), a wider cell (where the site was the same) by 0.01 eV (0.6%), and more held layers by 0.07 eV (3.3%), where the percentages are of those energies' mean size.", "method": "Plane-wave PAW DFT in our DFT code. rev-vdW-DF2 made the structures and vibrations, from starts that learned potentials proposed, and r²SCAN+rVV10, optB88-vdW and RPBE are single points on those structures. optB88-vdW is close kin to rev-vdW-DF2, so their agreement shows little. RPBE has no dispersion, so it binds large fragments too weakly, to the slab and to each other. A star marks what is adsorbed. Energies are electronic, with no zero-point energy unless they say so. PET-MAD ran with D3 dispersion. The slab is Ru100, with its lowest 50 atoms held, in a cell of 1.59 nm² by 25 Å, with a dipole correction. Its k-mesh is 2×2 shifted for structures and 3×3 shifted for energies, which are extrapolated from a Gaussian smearing of 0.2 eV. Each energy had a search for lower electronic states. rev-vdW-DF2's also tested for a magnet, and the other methods have spin only where it found one. In a bond or a structure the slab's atoms are marked (s) and the layer's (l), and z is from the slab's highest atom under the layer alone. Atoms count as bonded within 1.22 times the sum of their covalent radii plus 0.1 Å, and hollows of different stacking aren't told apart. Wavenumbers are with the slab held still, so by the reduced mass the stretch of a bond to one of its atoms is too low, by up to about half where that atom is much the lighter. The layer is held still too, so the stretch of a heavy atom's bond to one of its light atoms can be several times too low. The layer's copies are spectators, and whatever the equation names is added to them. Every structure has that same count, which stay whole on the slab but are arranged anew, and its energy is taken against the layer alone, as its own search arranged it, which needn't be the lowest way. What is added can squeeze the spectators into the rest of a small cell, which can cost more than on a wide face at this coverage. Only a metal atom that is added, bare or in a complex, may bond to spectators, and not if one of its ligands is their like. Any other bond to one counts as another species, and so as another step. Whether such a layer would form, or last at a process's temperature, isn't tested here. Each reactant and product is at its lowest found, in a cell of its own with the whole layer.", "the_layer_alone_in_rev-vdW-DF2": {"copies_by_their_bonds": {"C to 1 Ru (×4); C to 2 Ru": 2, "C to 1 Ru (×5)": 1}}, "search": "The learned potential PET-MAD began 18 scans and 40 guesses with the bonds half made, tried tops in 112 further arrangements of the spectators, and refined the lowest. DFT tried 3 of its lowest paths, and a lower one may exist. Moves between sites, of the spectators too, are taken to be faster than the step.", "known_errors": ["Against 15 barriers of small molecules on Ru, Rh, Ir and NiAl, derived from measurements (three are those of functionals that match molecular beams, one of them RPBE), the mean absolute error was 0.41 eV (46% of the mean size) in rev-vdW-DF2, 0.50 (55%) in r²SCAN+rVV10, 0.35 (39%) in optB88-vdW and 0.16 (18%) in RPBE. On average rev-vdW-DF2 put the 7 from the gas 0.56 eV (77%) too low, the 5 splittings on the surface 0.29 eV (31%) too low and the 3 recombinations 0.28 eV (22%) too high. In rev-vdW-DF2, 29 differences between them of over 0.2 eV (0.87 on average) were 58% off, and 86% had the right sign. So rev-vdW-DF2 missed our pass mark (0.2 eV and 25%, with differences under 50% off and 85% right in sign). RPBE met it. Trends between faces are barely tested. No measured case had a halogen, a precursor or a large ligand, or was on Mo or a silicide.", "That check is of clean faces. Among spectators only two values were checked, water's binding among O on Ru and CO's barrier to burning among O on Rh (with 0.44 of a layer, against the measured 0.5), and the mean absolute error was 0.18 eV (20% of the mean size) in rev-vdW-DF2, 0.33 (37%) in r²SCAN+rVV10, 0.18 (21%) in optB88-vdW and 0.27 (30%) in RPBE. These are too few for a pass.", "A lower arrangement may exist. A fragment that is no step's reactant has seldom had such a start.", "Of 161 random states and tops on covered faces, a search twice as long from another seed found one lower by over 0.1 eV for 29 (18%), by 1.12 eV at most, and only a higher one for 25. It found one for 1 of the 2 that had none.", "In 14 random cases with no spin in the narrower cells, VASP's r²SCAN+rVV10 gave the saddles' heights over their two ends within 0.008 eV of this program's on average (1.0% of their mean size), and 0.04 eV at worst."], "outcome": "The top is a saddle that was converged on DFT's forces, with a negative curvature along its mode. DFT relaxations from its two sides gave the structures before and after it. Those could stop at 0.05 eV/Å, so either may be a shelf and no true minimum.", "top_above_the_reactants_eV": {"covered": {"rev-vdW-DF2": 1.48, "r²SCAN+rVV10": 1.29, "optB88-vdW": 1.43, "RPBE": 1.83, "range": "0.54 eV, 36% of their mean size (0.19 eV without RPBE)"}, "clean": {"rev-vdW-DF2": 1.68, "r²SCAN+rVV10": 1.83, "optB88-vdW": 1.67, "RPBE": 1.82}}, "top_above_the_free_molecule_eV": {"covered": {"rev-vdW-DF2": 0.93, "r²SCAN+rVV10": 0.67, "optB88-vdW": 0.79, "RPBE": 1.85, "range": "1.18 eV, 111% of their mean size (0.26 eV without RPBE)", "signs": "agree"}, "clean": {"rev-vdW-DF2": 0.92, "r²SCAN+rVV10": 0.91, "optB88-vdW": 0.88, "RPBE": 1.7}}, "top_above_the_products_eV": {"covered": {"rev-vdW-DF2": 2.3, "r²SCAN+rVV10": 2.34, "optB88-vdW": 2.14, "RPBE": 1.9, "range": "0.44 eV, 20% of their mean size (0.20 eV without RPBE)"}, "clean": {"rev-vdW-DF2": 2.64, "r²SCAN+rVV10": 2.95, "optB88-vdW": 2.5, "RPBE": 2.38}}, "reaction_energy_eV": {"covered": {"rev-vdW-DF2": -0.82, "r²SCAN+rVV10": -1.05, "optB88-vdW": -0.71, "RPBE": -0.07, "range": "0.98 eV, 148% of their mean size (0.34 eV without RPBE)", "signs": "agree"}, "clean": {"rev-vdW-DF2": -0.96, "r²SCAN+rVV10": -1.12, "optB88-vdW": -0.83, "RPBE": -0.56}}, "rise_of_the_top_from_the_clean_face_eV": {"rev-vdW-DF2": 0.01, "r²SCAN+rVV10": -0.24, "optB88-vdW": -0.09, "RPBE": 0.15, "range": "0.39 eV, 318% of their mean size (0.25 eV without RPBE)", "signs": "differ, but only by RPBE's"}, "rates": {"about": "By transition-state theory, at kT/h over the highest in free energy of the top and the two sides, with no tunnelling, diffusion or count of equivalent paths. Where two fragments meet, a constant is per site, and is to be multiplied by both coverages. The adsorbate's atoms vibrate harmonically on a rigid slab, with imaginary modes and those under 50 cm⁻¹ raised to that, which understates the entropy of what is loosely bound. They leave out the layer's own vibrations and the entropy of its arrangements.", "°C": [200, 300, 400], "forward": {"rev-vdW-DF2_zero_point_change_to_the_top_eV": -0.18, "rev-vdW-DF2_prefactor_over_the_top_at_300_°C_per_s": "6.3e+12", "log10_rate_constant_per_s": {"rev-vdW-DF2": [-1.2, 1.4, 3.2], "r²SCAN+rVV10": [0.8, 3.0, 4.6], "optB88-vdW": [-0.6, 1.8, 3.6], "RPBE": [-4.9, -1.7, 0.6], "range": [5.7, 4.7, 4.0], "range_without_RPBE": [2.0, 1.6, 1.4]}}, "backward": {"rev-vdW-DF2_zero_point_change_to_the_top_eV": -0.03, "rev-vdW-DF2_prefactor_over_the_top_at_300_°C_per_s": "2.5e+14", "log10_rate_constant_per_s": {"rev-vdW-DF2": [-9.9, -5.6, -2.5], "r²SCAN+rVV10": [-10.3, -5.9, -2.8], "optB88-vdW": [-8.2, -4.1, -1.3], "RPBE": [-5.6, -2.0, 0.5], "range": [4.7, 3.9, 3.3], "range_without_RPBE": [2.1, 1.8, 1.5]}}, "from_the_gas": {"about": "Of an ideal gas that is trapped at every collision, and then either leaves or takes this step, on 15 sites a nm². It assumes a free way to where the path begins, which may be a ready hole in the layer, so the real chance may be orders of magnitude lower.", "collisions_per_site_and_s_at_10_Pa": [14000.0, 13000.0, 12000.0], "log10_chance_per_collision_if_the_way_in_is_free": {"rev-vdW-DF2": [-11.2, -9.5, -8.2], "r²SCAN+rVV10": [-8.3, -7.1, -6.2], "optB88-vdW": [-9.7, -8.2, -7.2], "RPBE": [-20.9, -17.5, -15.1], "range": [12.6, 10.4, 8.9], "range_without_RPBE": [2.9, 2.4, 2.0]}}}, "in_rev-vdW-DF2": {"apart": {"CH3OH*": "no bond to the slab", "CH3*": "C to 3 Ru", "OH*": "O to 2 Ru"}, "along_the_path": {"before": {"eV_against_the_top_on_the_structures_mesh": -1.57, "parting_C1–O5_Å": 1.44, "bonded": "O to 1 Ru"}, "top": {"eV_against_the_top_on_the_structures_mesh": 0.0, "parting_C1–O5_Å": 2.46, "bonded": "O to 2 Ru"}, "after": {"eV_against_the_top_on_the_structures_mesh": -1.89, "parting_C1–O5_Å": 3.1, "bonded": "C to 1 Ru; O to 2 Ru"}}, "at_the_top": {"bonds_to_the_slab_Å": {"O5–Ru(s)": [2.16, 2.22]}, "own_bonds_Å": {"C1–H2": 1.09, "C1–H3": 1.09, "C1–H4": 1.09, "O5–H6": 0.98}, "bader_charge_e": -0.51, "bader_charges_e": {"C1": -0.08, "H2": 0.03, "H3": 0.03, "H4": 0.02, "O5": -1.03, "H6": 0.52}, "work_function_eV": {"the_layer_alone": 3.76, "with_it": 3.79}, "moment_of_the_cell_μB": 0.85, "wavenumbers_cm-1": "224i 70 86 111 127 177 290 334 358 588 611 655 1349 1356 3021 3191 3206 3500", "to_the_nearest_spectators_Å": ["H4–H(l) 2.32", "O5–H(l) 2.48", "H3–H(l) 3.07"], "structure_Å": "C1 0.00 0.00 3.30; H2 -0.15 -0.81 4.01; H3 0.98 0.47 3.22; H4 -0.86 0.48 2.83; O5 0.43 -1.76 1.64; H6 1.19 -2.16 2.12; Ru(s) -0.14 -3.04 -0.09; Ru(s) 1.17 -0.72 -0.09; H(l) -1.21 2.76 2.57; H(l) -1.95 -1.56 2.30; H(l) 3.22 2.34 2.27"}}, "notes": ["CH3OH* is bound differently on the clean face (O to 1 Ru), so the two faces' values are of unlike states.", "Some of the clean face's values are from a cell of another width.", "The top's structure and vibrations were found without spin. Its single point has spin, which lowers it by 0.19 eV in rev-vdW-DF2."], "doubts": ["Some of these results are doubtful; see the notes after them."], "notes_on_the_results": {"doubts": ["The top has a force of 0.45 eV/Å in the run that gave its energy."]}, "run_times": ["a search for a fragment's layers with the learned potential PET-MAD (244 atoms): 4,527 s on 16 vCPUs (AMD EPYC).", "anneals by molecular dynamics, and relaxations with a learned potential, and not DFT (148 atoms): 138 s on one shared H100.", "relaxations with a learned potential, and not DFT (148 atoms): 2 s on one shared H100.", "rev-vdW-DF2 relaxation of a slab in our DFT code, 4 runs (148 atoms): 525 to 856 s each on 16 vCPUs (AMD EPYC).", "rev-vdW-DF2 single point on a slab in our DFT code, with a search for lower electronic states, 4 runs (148 to 154 atoms): 71 to 2,267 s each on 16 vCPUs (AMD EPYC, Intel Xeon).", "a search for a fragment's poses with the learned potential PET-MAD (106 atoms): 218 s on 16 vCPUs (AMD EPYC).", "a search for a step's saddles with the learned potential PET-MAD, 2 runs (106 to 154 atoms): 4,546 to 7,180 s each on 16 vCPUs (Intel Xeon).", "a search for a fragment's poses among spectators with the learned potential PET-MAD (154 atoms): 660 s on 16 vCPUs (AMD EPYC).", "rev-vdW-DF2 search for a saddle and its ends in our DFT code, with the learned potential PET-MAD choosing the steps, 2 runs (154 atoms): 2,382 to 11,702 s each on 16 vCPUs (AMD EPYC, Intel Xeon).", "r²SCAN+rVV10 single point on a slab in our DFT code, with a search for lower electronic states (148 atoms): 371 s on 16 vCPUs (AMD EPYC).", "optB88-vdW single point on a slab in our DFT code, with a search for lower electronic states (148 atoms): 160 s on 16 vCPUs (AMD EPYC).", "RPBE single point on a slab in our DFT code, with a search for lower electronic states (148 atoms): 97 s on 16 vCPUs (AMD EPYC).", "r²SCAN+rVV10 single point on a slab in our DFT code, with a search for lower electronic states (154 atoms): 866 s on 32 vCPUs (AMD EPYC).", "optB88-vdW single point on a slab in our DFT code, with a search for lower electronic states (154 atoms): 598 s on 32 vCPUs (AMD EPYC).", "RPBE single point on a slab in our DFT code, with a search for lower electronic states (154 atoms): 307 s on 32 vCPUs (AMD EPYC).", "rev-vdW-DF2 force constants of an adsorbate by finite differences in our DFT code (154 atoms): 1,888 s on 16 vCPUs (Intel Xeon)."]}